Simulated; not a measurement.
{"series": "Core levels of the products of the adsorption of XeF2 on bare silicides and aluminides", "what_changes": "the compound", "about": "These values are gathered from the members' own records, and the series may have further members that aren't given here. A pair of members is compared in the methods that have both. The methods disagree on it if two put it in opposite orders, each by more than any stated margin, and it's otherwise too close to tell if one is within that margin. Signs are counted likewise. A percentage is null where the mean size is within the margin. Agreement between methods doesn't show that they're right.", "quantities": [{"quantity": "Xe 3d5/2 binding energy from the Fermi level, in eV", "methods_and_checks": ["Plane-wave PAW DFT in VASP 6.6.1, as the difference of total energies with and without a core hole, corrected on a surface for the hole's periodic images. Each functional takes the same structure, which r²SCAN+rVV10 in our DFT code relaxed, mostly from a learned potential's proposal. Each element's binding energies are tied to one measured line, so the functionals' agreement on their size shows little, and it's their changes between members that test them. The runs have a frozen core, and on our test molecules r²SCAN's 2p shifts of Al, Si, P and S were on average 6 to 7% larger than all-electron PySCF's, by up to 0.6 eV, and some metals' were off by as large a share or more. A small shift whose initial- and final-state parts nearly cancel can be off by a larger one. A member with unlike atoms of an element gives the sort that its note names. Unless the quantity names an element, that atom can be of another element from one member to the next, as the one that binds comes first. Outside metals each face has its own zero, its vacuum level, so a change of binding energy between faces includes that of their potentials, and spectra wouldn't show it as it stands. Members can differ in their site and coverage, and their own records have the known errors."], "members": [{"member": "bare C54-TiSi₂(001)", "note": "3d5/2 of Xe, bonded to Ti of the surface; its sort is unchecked against measurements", "r²SCAN": 671.09, "RPBE": 671.07, "PBEsol": 670.97}, {"member": "bare CoSi₂(111), ending in a Si–Co–Si trilayer", "note": "3d5/2 of Xe (which has no bond to the surface); its sort is unchecked against measurements", "r²SCAN": 669.67, "RPBE": 669.82, "PBEsol": 669.7}, {"member": "bare NiSi(010), in the setting Pnma, whose b is the shortest axis", "note": "3d5/2 of Xe, bonded to Ni of the surface; its sort is unchecked against measurements", "r²SCAN": 670.2, "RPBE": 670.23, "PBEsol": 670.12}, {"member": "bare NiAl(110)", "note": "3d5/2 of Xe (which has no bond to the surface); its own record has a doubt; its sort is unchecked against measurements. With a hole in every cell the work function is under 2 eV, so the species probably draws too many electrons.", "r²SCAN": 670.3, "RPBE": 670.41, "PBEsol": 670.22}, {"member": "bare RuAl(110)", "note": "3d5/2 of Xe, bonded to Ru of the surface; its sort is unchecked against measurements", "r²SCAN": 670.21, "RPBE": 670.24, "PBEsol": 670.13}], "agreement": {"margin": 0.1, "all methods": {"on_each_member's_sign": {"agree": 5, "disagree": 0}, "on_each_pair's_order": {"agree": 7, "disagree": 0, "too_close_to_tell": 3}}, "RPBE against r²SCAN": {"on_each_member's_sign": {"agree": 5, "disagree": 0}, "on_each_pair's_order": {"agree": 7, "disagree": 0, "too_close_to_tell": 3}, "mean_difference": 0.06, "mean_absolute_difference_as_percent_of_the_mean_size": 0.0, "mean_absolute_difference_in_changes_between_members_as_percent_of_their_mean_size": 14.3}, "PBEsol against r²SCAN": {"on_each_member's_sign": {"agree": 5, "disagree": 0}, "on_each_pair's_order": {"agree": 7, "disagree": 0, "too_close_to_tell": 3}, "mean_difference": -0.066, "mean_absolute_difference_as_percent_of_the_mean_size": 0.0, "mean_absolute_difference_in_changes_between_members_as_percent_of_their_mean_size": 10.2}}}, {"quantity": "shift from free XeF2's Xe bonded to 2 F, in eV", "methods_and_checks": ["Plane-wave PAW DFT in VASP 6.6.1, as the difference of total energies with and without a core hole, corrected on a surface for the hole's periodic images. Each functional takes the same structure, which r²SCAN+rVV10 in our DFT code relaxed, mostly from a learned potential's proposal. Each element's binding energies are tied to one measured line, so the functionals' agreement on their size shows little, and it's their changes between members that test them. The runs have a frozen core, and on our test molecules r²SCAN's 2p shifts of Al, Si, P and S were on average 6 to 7% larger than all-electron PySCF's, by up to 0.6 eV, and some metals' were off by as large a share or more. A small shift whose initial- and final-state parts nearly cancel can be off by a larger one. A member with unlike atoms of an element gives the sort that its note names. Unless the quantity names an element, that atom can be of another element from one member to the next, as the one that binds comes first. Outside metals each face has its own zero, its vacuum level, so a change of binding energy between faces includes that of their potentials, and spectra wouldn't show it as it stands. Members can differ in their site and coverage, and their own records have the known errors."], "members": [{"member": "bare C54-TiSi₂(001)", "note": "3d5/2 of Xe, bonded to Ti of the surface; counted from free XeF2's Xe bonded to 2 F; its sort is unchecked against measurements", "r²SCAN": -4.77, "RPBE": -4.74, "PBEsol": -4.66}, {"member": "bare CoSi₂(111), ending in a Si–Co–Si trilayer", "note": "3d5/2 of Xe (which has no bond to the surface); counted from free XeF2's Xe bonded to 2 F; its sort is unchecked against measurements", "r²SCAN": -4.65, "RPBE": -4.59, "PBEsol": -4.58}, {"member": "bare NiSi(010), in the setting Pnma, whose b is the shortest axis", "note": "3d5/2 of Xe, bonded to Ni of the surface; counted from free XeF2's Xe bonded to 2 F; its sort is unchecked against measurements", "r²SCAN": -4.7, "RPBE": -4.7, "PBEsol": -4.63}, {"member": "bare NiAl(110)", "note": "3d5/2 of Xe (which has no bond to the surface); counted from free XeF2's Xe bonded to 2 F; its own record has a doubt; its sort is unchecked against measurements. With a hole in every cell the work function is under 2 eV, so the species probably draws too many electrons.", "r²SCAN": -4.49, "RPBE": -4.44, "PBEsol": -4.45}, {"member": "bare RuAl(110)", "note": "3d5/2 of Xe, bonded to Ru of the surface; counted from free XeF2's Xe bonded to 2 F; its sort is unchecked against measurements", "r²SCAN": -4.66, "RPBE": -4.65, "PBEsol": -4.55}], "agreement": {"margin": 0.1, "all methods": {"on_each_member's_sign": {"agree": 5, "disagree": 0}, "on_each_pair's_order": {"agree": 3, "disagree": 0, "too_close_to_tell": 7}}, "RPBE against r²SCAN": {"on_each_member's_sign": {"agree": 5, "disagree": 0}, "on_each_pair's_order": {"agree": 5, "disagree": 0, "too_close_to_tell": 5}, "mean_difference": 0.03, "mean_absolute_difference_as_percent_of_the_mean_size": 0.6, "mean_absolute_difference_in_changes_between_members_as_percent_of_their_mean_size": 26.2}, "PBEsol against r²SCAN": {"on_each_member's_sign": {"agree": 5, "disagree": 0}, "on_each_pair's_order": {"agree": 4, "disagree": 0, "too_close_to_tell": 6}, "mean_difference": 0.08, "mean_absolute_difference_as_percent_of_the_mean_size": 1.7, "mean_absolute_difference_in_changes_between_members_as_percent_of_their_mean_size": 29.5}}}, {"quantity": "F 1s binding energy from the Fermi level, in eV", "methods_and_checks": ["Plane-wave PAW DFT in VASP 6.6.1, as the difference of total energies with and without a core hole, corrected on a surface for the hole's periodic images. Each functional takes the same structure, which r²SCAN+rVV10 in our DFT code relaxed, mostly from a learned potential's proposal. Each element's binding energies are tied to one measured line, so the functionals' agreement on their size shows little, and it's their changes between members that test them. The runs have a frozen core, and on our test molecules r²SCAN's 2p shifts of Al, Si, P and S were on average 6 to 7% larger than all-electron PySCF's, by up to 0.6 eV, and some metals' were off by as large a share or more. A small shift whose initial- and final-state parts nearly cancel can be off by a larger one. A member with unlike atoms of an element gives the sort that its note names. Unless the quantity names an element, that atom can be of another element from one member to the next, as the one that binds comes first. Outside metals each face has its own zero, its vacuum level, so a change of binding energy between faces includes that of their potentials, and spectra wouldn't show it as it stands. Members can differ in their site and coverage, and their own records have the known errors."], "members": [{"member": "bare C54-TiSi₂(001)", "note": "1s of F, bonded to Ti of the surface; its sort is unchecked against measurements", "r²SCAN": 683.76, "RPBE": 683.74, "PBEsol": 683.83}, {"member": "bare CoSi₂(111), ending in a Si–Co–Si trilayer", "note": "1s of F, bonded to Si of the surface; its sort is unchecked against measurements", "r²SCAN": 684.61, "RPBE": 684.61, "PBEsol": 684.66}, {"member": "bare NiSi(010), in the setting Pnma, whose b is the shortest axis", "note": "1s of F, bonded to Si of the surface; its sort is unchecked against measurements", "r²SCAN": 685.06, "RPBE": 684.99, "PBEsol": 685.07}, {"member": "bare NiAl(110)", "note": "1s of F, bonded to 2 Al of the surface; its sort is unchecked against measurements", "r²SCAN": 684.95, "RPBE": 684.88, "PBEsol": 684.96}, {"member": "bare RuAl(110)", "note": "1s of F, bonded to Al of the surface; its sort is unchecked against measurements", "r²SCAN": 684.09, "RPBE": 684.03, "PBEsol": 684.14}], "agreement": {"margin": 0.1, "all methods": {"on_each_member's_sign": {"agree": 5, "disagree": 0}, "on_each_pair's_order": {"agree": 10, "disagree": 0}}, "RPBE against r²SCAN": {"on_each_member's_sign": {"agree": 5, "disagree": 0}, "on_each_pair's_order": {"agree": 10, "disagree": 0}, "mean_difference": -0.044, "mean_absolute_difference_as_percent_of_the_mean_size": 0.0, "mean_absolute_difference_in_changes_between_members_as_percent_of_their_mean_size": 5.5}, "PBEsol against r²SCAN": {"on_each_member's_sign": {"agree": 5, "disagree": 0}, "on_each_pair's_order": {"agree": 10, "disagree": 0}, "mean_difference": 0.038, "mean_absolute_difference_as_percent_of_the_mean_size": 0.0, "mean_absolute_difference_in_changes_between_members_as_percent_of_their_mean_size": 4.6}}}, {"quantity": "shift from free XeF2's F bonded to Xe, in eV", "methods_and_checks": ["Plane-wave PAW DFT in VASP 6.6.1, as the difference of total energies with and without a core hole, corrected on a surface for the hole's periodic images. Each functional takes the same structure, which r²SCAN+rVV10 in our DFT code relaxed, mostly from a learned potential's proposal. Each element's binding energies are tied to one measured line, so the functionals' agreement on their size shows little, and it's their changes between members that test them. The runs have a frozen core, and on our test molecules r²SCAN's 2p shifts of Al, Si, P and S were on average 6 to 7% larger than all-electron PySCF's, by up to 0.6 eV, and some metals' were off by as large a share or more. A small shift whose initial- and final-state parts nearly cancel can be off by a larger one. A member with unlike atoms of an element gives the sort that its note names. Unless the quantity names an element, that atom can be of another element from one member to the next, as the one that binds comes first. Outside metals each face has its own zero, its vacuum level, so a change of binding energy between faces includes that of their potentials, and spectra wouldn't show it as it stands. Members can differ in their site and coverage, and their own records have the known errors."], "members": [{"member": "bare C54-TiSi₂(001)", "note": "1s of F, bonded to Ti of the surface; counted from free XeF2's F bonded to Xe; its sort is unchecked against measurements", "r²SCAN": -3.82, "RPBE": -3.87, "PBEsol": -3.79}, {"member": "bare CoSi₂(111), ending in a Si–Co–Si trilayer", "note": "1s of F, bonded to Si of the surface; counted from free XeF2's F bonded to Xe; its sort is unchecked against measurements", "r²SCAN": -1.44, "RPBE": -1.61, "PBEsol": -1.6}, {"member": "bare NiSi(010), in the setting Pnma, whose b is the shortest axis", "note": "1s of F, bonded to Si of the surface; counted from free XeF2's F bonded to Xe; its sort is unchecked against measurements", "r²SCAN": -1.57, "RPBE": -1.75, "PBEsol": -1.67}, {"member": "bare NiAl(110)", "note": "1s of F, bonded to 2 Al of the surface; counted from free XeF2's F bonded to Xe; its sort is unchecked against measurements", "r²SCAN": -1.57, "RPBE": -1.78, "PBEsol": -1.69}, {"member": "bare RuAl(110)", "note": "1s of F, bonded to Al of the surface; counted from free XeF2's F bonded to Xe; its sort is unchecked against measurements", "r²SCAN": -2.51, "RPBE": -2.66, "PBEsol": -2.52}], "agreement": {"margin": 0.1, "all methods": {"on_each_member's_sign": {"agree": 5, "disagree": 0}, "on_each_pair's_order": {"agree": 7, "disagree": 0, "too_close_to_tell": 3}}, "RPBE against r²SCAN": {"on_each_member's_sign": {"agree": 5, "disagree": 0}, "on_each_pair's_order": {"agree": 9, "disagree": 0, "too_close_to_tell": 1}, "mean_difference": -0.152, "mean_absolute_difference_as_percent_of_the_mean_size": 7.0, "mean_absolute_difference_in_changes_between_members_as_percent_of_their_mean_size": 6.1}, "PBEsol against r²SCAN": {"on_each_member's_sign": {"agree": 5, "disagree": 0}, "on_each_pair's_order": {"agree": 7, "disagree": 0, "too_close_to_tell": 3}, "mean_difference": -0.072, "mean_absolute_difference_as_percent_of_the_mean_size": 3.8, "mean_absolute_difference_in_changes_between_members_as_percent_of_their_mean_size": 8.6}}}, {"quantity": "shift from the substrate's own line, of a surface atom that the species has changed, in eV", "methods_and_checks": ["Plane-wave PAW DFT in VASP 6.6.1, as the difference of total energies with and without a core hole, corrected on a surface for the hole's periodic images. Each functional takes the same structure, which r²SCAN+rVV10 in our DFT code relaxed, mostly from a learned potential's proposal. Each element's binding energies are tied to one measured line, so the functionals' agreement on their size shows little, and it's their changes between members that test them. The runs have a frozen core, and on our test molecules r²SCAN's 2p shifts of Al, Si, P and S were on average 6 to 7% larger than all-electron PySCF's, by up to 0.6 eV, and some metals' were off by as large a share or more. A small shift whose initial- and final-state parts nearly cancel can be off by a larger one. A member with unlike atoms of an element gives the sort that its note names. Unless the quantity names an element, that atom can be of another element from one member to the next, as the one that binds comes first. Outside metals each face has its own zero, its vacuum level, so a change of binding energy between faces includes that of their potentials, and spectra wouldn't show it as it stands. Members can differ in their site and coverage, and their own records have the known errors."], "members": [{"member": "bare C54-TiSi₂(001)", "note": "2p3/2 of surface Ti bonded to 7 Si, and to F of the species; its sort is unchecked against measurements", "r²SCAN": 1.13, "RPBE": 1.06, "PBEsol": 1.06}, {"member": "bare CoSi₂(111), ending in a Si–Co–Si trilayer", "note": "2p3/2 of surface Si bonded to 3 Co and 3 Si, and to F of the species; its sort is unchecked against measurements", "r²SCAN": 0.39, "RPBE": 0.34, "PBEsol": 0.33}, {"member": "bare NiSi(010), in the setting Pnma, whose b is the shortest axis", "note": "2p3/2 of surface Ni bonded to 4 Si, and to Xe of the species; its sort is unchecked against measurements", "r²SCAN": -0.87, "RPBE": -0.85, "PBEsol": -0.85}, {"member": "bare NiAl(110)", "note": "2p3/2 of surface Al bonded to 6 Ni and 2 Al, and to 2 F of the species; its sort is unchecked against measurements", "r²SCAN": 1.2, "RPBE": 1.14, "PBEsol": 1.09}, {"member": "bare RuAl(110)", "note": "3d5/2 of surface Ru bonded to 6 Al and 4 Ru, and to F of the species; its sort is unchecked against measurements", "r²SCAN": -0.15, "RPBE": -0.15, "PBEsol": -0.12}], "agreement": {"margin": 0.1, "all methods": {"on_each_member's_sign": {"agree": 5, "disagree": 0}, "on_each_pair's_order": {"agree": 9, "disagree": 0, "too_close_to_tell": 1}}, "RPBE against r²SCAN": {"on_each_member's_sign": {"agree": 5, "disagree": 0}, "on_each_pair's_order": {"agree": 9, "disagree": 0, "too_close_to_tell": 1}, "mean_difference": -0.032, "mean_absolute_difference_as_percent_of_the_mean_size": 5.3, "mean_absolute_difference_in_changes_between_members_as_percent_of_their_mean_size": 4.4}, "PBEsol against r²SCAN": {"on_each_member's_sign": {"agree": 5, "disagree": 0}, "on_each_pair's_order": {"agree": 9, "disagree": 0, "too_close_to_tell": 1}, "mean_difference": -0.038, "mean_absolute_difference_as_percent_of_the_mean_size": 7.8, "mean_absolute_difference_in_changes_between_members_as_percent_of_their_mean_size": 6.8}}}]}